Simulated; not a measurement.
{"formula": "SrCuAg", "space_group": "P-6m2", "property": "optical response and colour of a metal", "method": {"name": "r²SCAN", "program": "dft", "known_error": "In our tests on 21 metals, its reflectance near 633 nm missed the measured one by 4 percentage points in the median, but by 19 to 28 in copper, TiN and AuAl₂, and in an earlier test by 38 in VN."}, "notes": ["The spectrum is that of independent particles, without local fields or spin–orbit coupling. The free electrons' damping isn't calculated, but taken as 0.1 eV. The transitions between bands are smeared by 0.1 eV, and their lifetimes, which would smooth peaks and dips, are left out.", "A reflectance is a flat surface's at normal incidence, and the colour is that of its mirror reflection in daylight. They and ε are means over polarisations. The film is free-standing and has that mean ε, and the sunlight is AM1.5G. The sphere is far smaller than the wavelength, and a value for a range is a mean over photon energy.", "r²SCAN puts the filled d bands of Cu and Ag too high, so any transitions from them begin too low, in a true metal by some tenths of an eV.", "The lowest plasmon is taken as the first energy at which ε₁ rises through zero with an ε₂ under 2, or under 5 if that zero is sharp. The strongest peak of energy loss can lie far higher."], "structure": {"cell": {"a": 4.499, "c": 4.174}, "sites": [["Sr", "1a", 0, 0, 0], ["Cu", "1d", "1/3", "2/3", 0.5], ["Ag", "1f", "2/3", "1/3", 0.5]], "relaxed_in": "r²SCAN", "starting_structure": "a calculated one from the Alexandria database"}, "values": {"unscreened_plasma_energy_of_free_electrons_eV": 5.25, "least_unscreened_plasma_energy_over_polarisations_eV": 4.29, "polarisation_of_plasmon_and_onset": "across c", "lowest_plasmon_eV": 6.7, "interband_onset_eV": null, "reflectance_percent": {"450 nm": 52, "550 nm": 62, "633 nm": 57, "650 nm": 57}, "permittivity_at_633_nm": {"ε1": -6.7, "ε2": 12}, "interband_ε2": {"0.5 eV": 38, "0.75 eV": 19, "1 eV": 7.8, "1.25 eV": 12, "1.5 eV": 16, "2 eV": 12, "3 eV": 6.2, "5 eV": 2.0}, "plasmonic_quality_−ε1/ε2_at_633_nm": 0.54, "colour_CIELAB": {"L*": 82, "a*": -4, "b*": 7, "C*": 8}, "sunlight_absorbed_by_an_opaque_piece_percent": 38, "daylight_through_a_10_nm_film_percent": 39, "width_of_hyperbolic_range_eV": 0.0, "absorption_of_a_small_sphere_in_water_um2_per_um3": {"400 to 700 nm": 28, "700 to 1350 nm": 9.4}, "mean_interband_ε2_from_800_to_2500_nm": 18}, "ground_state": {"method": "r²SCAN", "program": "dft", "energy_above_hull_meV_per_atom": 62, "magnetic_order": "none"}, "notes_on_the_results": {"notes": ["The free electrons' plasma energy is 5.25 eV (5.7 across c and 4.3 along c). The plasmon is given for light polarised across c, where the crystal conducts best. That polarisation's ε₁ first rises through zero at 1.24 eV, but with an ε₂ of 17 that is too damped to count as a plasmon. The lowest zero that is sharp, or has little loss, is the plasmon at 6.70 eV. By axis, the lowest plasmons are: 6.70 eV (a zero at 1.24 eV is too damped) across c and 1.52 eV along c.", "Up to 8 eV, the mean ε₂ of the transitions between bands has local peaks of 42 at 0.6 eV and 20 at 1.4 eV. For light polarised across c, the ε₂ of the transitions between bands is already over 1 at 0.3 eV, the lowest energy that is looked at, so no onset is given. A clear window, in which it stays under 1 just above the plasmon, is looked for only where the plasmon lies under 5 eV.", "At 633 nm, by axis, ε is −12 + 14i across c and 3.0 + 9.0i along c. Depending on the polarisation, it reflects 68% across c and 35% along c, a contrast of 33 points.", "Between 0.5 and 5 eV, a small sphere of it in water absorbs with its most prominent peak at 4.38 eV, where its cross-section for each volume is 136 μm² per μm³ and ε is −2.4 + 2.3i for the polarisation that absorbs most. The sphere's plasmon needs ε₁ near −3.5 and a small ε₂.", "From 5.38 eV to 6.69 eV, ε₁ is negative for one polarisation and positive for another, and that is the widest of several such stretches. But to count as hyperbolic it has to be larger in size than ε₂ in both, and no such range is 0.05 eV wide. Within that stretch it comes nearest at 6.28 eV, where ε is −0.33 + 1.8i across c and 0.23 + 2.8i along c."]}, "run_times": {"this_property": ["r²SCAN single point with independent-particle optics (3 atoms, 1,100 k-points, 52 bands, k·p interpolation between the k-points): 32 s on 4 vCPUs (AMD EPYC)."]}}